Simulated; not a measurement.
{"formula": "CuRh3O6", "space_group": "Cmmm", "property": "magnetic ground state among collinear orders", "method": {"name": "r²SCAN+U (U = 3 eV on Cu)", "program": "dft", "known_error": "It can choose the wrong order, or give one to a crystal that really has none, and on three antiferromagnets of divalent Cu in our tests, r²SCAN with a U made the strongest coupling 1.3 to 1.9 times the measured one. Its competing phases and elements may have used any of our builds. Put on one zero, their energies agreed within 0.13 meV per atom in nine of ten, but about one magnetic run in fifty ended in another state."}, "notes": ["The moments are spins alone, and a site's is that within a sphere whose radius is about 0.4 of its atom's shortest bond.", "A label such as Rh1 counts that element's sites, in the structure's order."], "caution": "Some of these results are doubtful; see the notes after them.", "structure": {"cell": {"a": 7.229, "b": 9.929, "c": 3.031}, "sites": [["Cu", "2a", 0, 0, 0], ["Rh", "2b", 0.5, 0, 0], ["Rh", "4f", 0.25, 0.25, 0.5], ["O", "4j", 0, 0.1409, 0.5], ["O", "8p", 0.1823, 0.3633, 0]], "relaxed_in": "r²SCAN+U (U = 3 eV on Cu)", "starting_structure": "a calculated one from the Open Quantum Materials Database"}, "values": {"magnetic_order": "antiferromagnetic", "kind_of_order_is_decided_in_this_method": false, "net_moment_μB_per_formula_unit": 0.0, "site_moments_μB": {"Cu": [0.64, -0.64], "Rh1": [0.04, -0.04], "O2": [0.04, -0.04]}, "list_of_orders": [{"order": "the ground state's order (spins opposed in all of the Cu–Cu pairs at 3.03 Å and all at 6.14 Å)", "energy_meV_per_magnetic_atom": -0.9}, {"order": "parallel spins", "energy_meV_per_magnetic_atom": 0}, {"order": "parallel spins with the moments on Rh reversed", "energy_meV_per_magnetic_atom": 4.1}, {"order": "spins opposed in none of the Cu–Cu pairs at 3.03 Å and half at 6.14 Å", "energy_meV_per_magnetic_atom": 4.4}]}, "ground_state": {"method": "r²SCAN+U", "program": "dft", "energy_above_hull_meV_per_atom": 71}, "notes_on_the_results": {"notes": ["By their coarse meshes of k-points, the list's energies can be several meV off.", "The magnetic order is undecided, since the lowest states are too close to rank with confidence. One of them has a net moment of 1.4 μB per formula unit, and the values are for another. Spins are opposed in all of the Cu–Cu pairs at 3.03 Å.", "This is the lowest state found from 20 collinear starts. The list's distances and energies, per Cu, are from rougher runs with fewer k-points, on the structure relaxed from parallel spins. With the full k-points, and relaxed only where that promised a gain, this state lies 3.0 meV per Cu below parallel spins. Relaxing this order promised next to no gain, so its structure is the one to which the parallel start relaxed. The list leaves out further states, from +8.4 up.", "The electrons with a U may settle in several states, and this is the lowest that a search found in this cell.", "The crystal comes out as a metal with its U, which suits insulators: a U favours moments, and an order of charges or orbitals that would open a gap can be missed."]}}